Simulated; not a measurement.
{"formula": "Ra2CaTe3", "space_group": "P-3m1", "property": "relaxed structure and formation energy", "method": {"name": "r²SCAN+rVV10", "program": "dft", "known_error": "On compounds with a large volume per atom in our tests, it missed measured formation enthalpies by 0.06 eV per atom and volumes by 1.7% on average."}, "notes": ["A learned potential took the relaxation's first steps, and DFT finished it. No distortion of lower symmetry was looked for, except any that an order of spins or orbitals brings, so the crystal may be unstable against one.", "The values with spin–orbit coupling rest on a further run, with no atom moved. All the others leave it out.", "The hull is built from a list of measured and predicted phases of these elements, in the same method. Most of those were relaxed by a learned potential and then loosely by DFT, which in a few left the potential's cell as it was.", "A label such as Te1 counts that element's sites, in the structure's order.", "The formation energy is relative to bcc Ra, fcc Ca and trigonal Te.", "Our list of phases has no other structure of this formula, so none was compared.", "Nearly all the compounds of Ra from which the hull is built are copies of like elements' compounds, so a missing competing phase is likelier than usual.", "Radium has no stable isotope, so this crystal is radioactive.", "The gap in r²SCAN+rVV10 is typically 20 to 30% too narrow, by our tests.", "With spin–orbit coupling a gap in r²SCAN+rVV10 is usually too narrow, so it needn't be nearer the real one than the gap without."], "values": {"formation_energy_eV_per_atom": -1.932, "energy_above_hull_meV_per_atom": 39, "cohesive_energy_eV_per_atom": 4.11, "band_gap_eV": 1.94, "gap_is_direct": false, "least_direct_gap_eV": 2.43, "density_g_per_cm3": 5.83, "volume_Å3_per_atom": 41.55, "magnetic_order": "none", "formation_energy_with_spin_orbit_eV_per_atom": -1.927, "band_gap_with_spin_orbit_eV": 1.69, "least_direct_gap_with_spin_orbit_eV": 2.16, "dimensions_of_bonding": 3, "is_polar": false, "nearest_neighbours_Å": {"Ca–Te": 3.28, "Ra–Te": 3.56}, "neighbours": {"Ra": "6 Te (3 at 3.56 and 3 at 3.57 Å) [RaTe₆ octahedron, angles 86 to 93°]", "Ca": "6 Te at 3.28 Å [CaTe₆ octahedron, angles 84 to 96°]", "Te1": "6 Ra at 3.56 Å", "Te2": "3 Ca at 3.28 Å and 3 Ra at 3.57 Å"}, "lowest_mixture_of_other_formulas": [{"formula": "RaTe", "space_group": "Fm-3m", "share_of_atoms": 0.667, "formation_energy_eV_per_atom": -1.994, "structure_is_by_analogy": true}, {"formula": "CaTe", "space_group": "Fm-3m", "share_of_atoms": 0.333, "formation_energy_eV_per_atom": -1.927, "structure_is_from": "the Materials Project"}], "energy_above_that_mixture_meV_per_atom": 39}, "structure": {"cell": {"a": 4.883, "c": 12.071}, "sites": [["Ra", "2d", "1/3", "2/3", 0.3198], ["Ca", "1a", 0, 0, 0], ["Te", "1b", 0, 0, 0.5], ["Te", "2d", "1/3", "2/3", 0.861]], "relaxed_in": "r²SCAN+rVV10", "before_relaxation": {"source": "a guess, made by putting other elements into another crystal's structure, with its cell estimated from like compounds, by learned potentials and a fit to DFT's volumes", "space_group": "P-3m1", "cell": {"a": 4.9, "c": 12.066}, "sites": [["Ra", "2d", "1/3", "2/3", 0.3185], ["Ca", "1a", 0, 0, 0], ["Te", "1b", 0, 0, 0.5], ["Te", "2d", "1/3", "2/3", 0.8649]]}}, "notes_on_the_results": {"notes": ["Through its 6 Te, Ra shares edges with 9 Ra and 3 Ca, and corners with 3 Ra (Ra–Te–Ra 180°) and 3 Ca. Through its 6 Te, Ca shares edges with 6 Ra and 6 Ca, and corners with 6 Ra.", "The relaxed crystal is itself among the listed phases, one built by analogy with a form of Ba₂CaTe₃.", "No moments survive from a start with parallel spins.", "The band gap is indirect, from Γ to M. The least direct gap lies at M."]}, "run_times": {"relaxation_and_ground_state": ["The learned potential PET-MAD, first guess at the structure, which DFT may not use (6 atoms): 9 s on 4 vCPUs (AMD EPYC).", "r²SCAN+rVV10 single point, 2 runs (6 atoms): 24 s (36 k-points) and 64 s (50 k-points, spin-polarised) on 4 vCPUs (Intel Xeon).", "r²SCAN+rVV10 relaxation (6 atoms, 50 k-points, 6 steps): 2.1 min on 4 vCPUs (Intel Xeon).", "r²SCAN+rVV10 relaxation (6 atoms, 192 k-points, 3 steps): 13 s on 16 vCPUs (Intel Xeon).", "r²SCAN+rVV10 single point with band energies, 2 runs (6 atoms, 50 k-points): 29 s (bands at 20 k-points) and 39 s (bands at 51 k-points) on 4 vCPUs (Intel Xeon).", "r²SCAN+rVV10+SOC single point with band energies (6 atoms, 36 k-points, bands at 9 k-points): 2.0 min on 4 vCPUs (Intel Xeon).", "r²SCAN+rVV10+SOC single point with band energies (6 atoms, 36 k-points, with a search for the band edges over many further k-points): 2.9 min on 16 vCPUs (Intel Xeon).", "Together these used 77 vCPU-minutes."]}}